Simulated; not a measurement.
{"formula": "TbB4", "space_group": "P4/mbm", "property": "the elastic constants, and the bulk, shear and Young's moduli", "method": {"name": "small strains, starting from the crystal as relaxed in MS2", "program": "VASP 6.6.1", "run_in": "MS2", "as_run": ["VASP strained the relaxed crystal, in MS2."], "in_general": "The cell is strained slightly along each independent direction, its atoms are relaxed, and the elastic constants are read from the stresses, in the ground state's own method and magnetic order. The moduli are Hill's means for a dense polycrystal at 0 K. They say how a perfect crystal gives at first, and nothing of when it yields or breaks. Our DFT code, VASP or ABINIT gives the forces and stresses, and our own scripts fit the constants to them. Outside our DFT code they also relax the atoms, and they correct VASP's stress for its cutoff.", "caveats": ["Our PAW files hold the 4f electrons of Tb in the core, as those of a trivalent ion, so its 4f moments and levels are left out unless a method treats that shell by name."]}, "notes": ["VASP strained the relaxed crystal, in MS2."], "structure": {"cell": {"a": 7.063, "c": 4.009}, "sites": [["Tb", "4g", 0.1823, 0.6823, 0], ["B", "4e", 0, 0, 0.203], ["B", "4h", 0.4132, 0.9132, 0.5], ["B", "8j", 0.0381, 0.1761, 0.5]], "relaxed_in": "MS2", "starting_structure": "a measured one from the Crystallography Open Database"}, "values": {"bulk_modulus_in_GPa": 191, "shear_modulus_in_GPa": 154, "Young's_modulus_in_GPa": 365}, "notes_on_the_results": {"notes": ["Elastic constants in GPa (atoms relaxed under strains of about 2%, x along a and y in the plane of a and b): C₁₁ = 480, C₁₂ = 81.2, C₁₃ = 34.4, C₃₃ = 460, C₄₄ = 117, C₆₆ = 142.", "A polycrystal, by Hill's mean: bulk modulus 191 GPa, shear modulus 154 GPa, Young's modulus 365 GPa, Poisson's ratio 0.18."]}, "run_times": {"this_calculation": ["The learned potential PET-OMat, finite-difference Hessian to precondition DFT's relaxation, 4 runs (20 atoms): 11 to 13 s each on 4 vCPUs (AMD EPYC), summing to 49 s.", "VASP, MS2 relaxation in a fixed cell for the elastic constants, 3 runs (20 atoms, 896 k-points, 3 steps): 7.9 to 24 min each on 32 vCPUs (AMD EPYC), summing to 43 min.", "VASP, MS2 relaxation in a fixed cell for the elastic constants (20 atoms, 896 k-points, 3 steps): 11 min on 16 vCPUs (AMD EPYC).", "Together these used 26 vCPU-hours."]}}